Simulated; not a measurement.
{"formula": "Mn5CrO8", "space_group": "C2/m", "property": "altermagnetism and spin splitting", "method": {"name": "r²SCAN+U (U = 1.7 eV on Mn and 1 eV on Cr)", "program": "dft", "known_error": "Its classing of a given order agreed with a second analysis for all 137 antiferromagnets in our tests, so it is as sure as the calculated order and structure."}, "notes": ["These values belong to the calculated collinear order, which may well not be the real one, and another order would have others.", "The remaining notes are on the crystal's structure and ground state.", "In our tests on oxides, the gap in r²SCAN with a U missed measured ones by 0.5 eV on average, and was about as often too wide as too narrow.", "r²SCAN+U can choose the wrong magnetic order, or give one to a crystal that really has none."], "caution": "The crystal's structure or ground state is in some doubt; see the notes after the results.", "values": {"is_altermagnet": false, "largest_spin_moment_within_a_sphere_μB": 4.0}, "structure": {"cell": {"a": 10.77, "b": 5.831, "c": 5.86, "beta": 122.26}, "sites": [["Mn", "2a", 0, 0, 0], ["Mn", "4f", 0.25, 0.25, 0.5], ["Mn", "4i", 0.3718, 0, 0.1162], ["Cr", "2c", 0, 0, 0.5], ["O", "4i", 0.2238, 0, 0.6999], ["O", "4i", 0.2486, 0, 0.2841], ["O", "8j", 0.0056, 0.2236, 0.2495]], "relaxed_in": "r²SCAN+U (U = 1.7 eV on Mn and 1 eV on Cr)", "starting_structure": "a calculated one from the Materials Project"}, "ground_state": {"method": "r²SCAN+U", "program": "dft", "energy_above_hull_meV_per_atom": 12, "magnetic_order": "antiferromagnetic", "kind_of_order_is_decided_in_this_method": false}, "notes_on_the_results": {"notes": ["In the calculated order, spins are opposed in all of the Mn2–Mn2 pairs at 2.92 Å and in all of the Cr–Mn1 pairs at 2.93 Å. An element's sites are numbered as they come in the structure. The real crystal's pattern can be another.", "It isn't an altermagnet, since a translation takes one spin's atoms to the other's, which makes the two spins' bands the same at every k-point. None of the orders that were searched is one.", "The remaining notes are on the crystal's structure and ground state.", "The magnetic order is undecided, since the lowest states are too close to rank with confidence.", "The gap depends on the order: in r²SCAN+U and on the same k-points, another state, with a net moment of 1.0 μB per formula unit, has a gap that is 0.16 eV narrower."]}}